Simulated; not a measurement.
{"formula": "Ta4Fe4Si7", "space_group": "I4/mmm", "property": "phonon spectrum", "method": {"name": "harmonic phonons by finite displacements in r²SCAN", "program": "The DFT code for the forces and phonopy 4.13 for the interpolation, with our own scripts for the force constants and sums", "known_error": "In our tests on crystals that r²SCAN makes magnetic metals, the highest optical frequency at Γ, without any longitudinal shift, was typically 4% from the measured one and at worst 19% (12 crystals), but it gave a stable ferromagnet (hcp Co) a large imaginary mode in two programs."}, "notes": ["The force constants are from frozen waves at 4 distinct wavevectors, on a superlattice that is at least 9 Å across.", "The electrons are smeared by 0.15 eV, which weakens any anomaly that comes from the Fermi surface.", "On a superlattice under 10 Å across the displacements may be off by 5% or more, since it has few of the long waves on which they rest.", "The sums over the modes are given whether or not the crystal survives to each temperature, and leave out anharmonicity, thermal expansion, the electrons' part and the spins' part.", "The k-points can move a metal's low modes far: in our tests a denser mesh raised one by half in one metal, and made a large imaginary one real in another.", "An instability that the Fermi surface causes between the calculated wavevectors could be missed, as could a weak one to a uniform strain.", "The Debye temperature is that of a Debye spectrum with the same mean frequency, and can lie far from the usual one, which rests on the sound waves.", "The dispersion's lines are in the reciprocal axes of the conventional cell, and run from Γ up to the wave that doubles the primitive cell. A point with * is interpolated, which is least sure for the lowest branches, and can make a real mode imaginary. On a superlattice under 10 Å across, a low mode with * can be off by half or more, as one was in our test of HfVGe.", "Wavevectors q are in the reciprocal axes of the conventional cell.", "The values leave out spin–orbit coupling.", "The remaining notes are on the crystal's structure and ground state.", "r²SCAN can give a metal moments that are too large, or that the real one lacks, and can choose the wrong order."], "structure": {"cell": {"a": 12.692, "c": 4.867}, "sites": [["Ta", "8h", 0.3665, 0.3665, 0], ["Ta", "8i", 0.1889, 0, 0], ["Fe", "16k", 0.1494, 0.6494, 0.25], ["Si", "4e", 0, 0, 0.2502], ["Si", "8h", 0.2074, 0.2074, 0], ["Si", "8i", 0.4067, 0, 0], ["Si", "8j", 0.2058, 0.5, 0]], "relaxed_in": "r²SCAN", "starting_structure": "a calculated one from the Materials Project"}, "values": {"has_imaginary_modes": false, "highest_frequency_cm-1": 492, "optical_frequencies_at_gamma_cm-1": [100, 100, 100, 108, 108, 111, 112, 120, 120, 122, 129, 129, 131, 133, 133, 133, 133, 134, 136, 138, 142, 147, 157, 162, 162, 172, 176, 176, 182, 205, 205, 210, 211, 211, 222, 225, 231, 231, 242, 243, 249, 249, 263, 270, 271, 271, 277, 281, 284, 296, 300, 300, 306, 315, 315, 323, 323, 324, 338, 340, 346, 348, 350, 352, 352, 356, 356, 367, 375, 377, 377, 381, 388, 388, 398, 398, 419, 428, 433, 433, 445, 450, 477, 481, 487, 487, 492], "frequencies_at_zone_boundary_cm-1": {"q = (1/2, 1/2, 0)": [54, 61, 72, 72, 86, 102, 103, 110, 114, 116, 119, 122, 126, 126, 127, 128, 129, 130, 132, 133, 136, 139, 140, 144, 145, 160, 161, 163, 175, 175, 179, 180, 186, 205, 205, 211, 218, 222, 226, 229, 232, 243, 243, 246, 253, 261, 267, 270, 275, 277, 283, 288, 289, 300, 308, 310, 315, 316, 320, 326, 327, 331, 341, 341, 344, 344, 349, 352, 356, 356, 367, 375, 376, 381, 385, 388, 389, 389, 412, 419, 425, 432, 435, 443, 447, 478, 478, 487, 489, 490], "q = (0, 0, 1)": [72, 80, 80, 80, 82, 82, 92, 112, 116, 119, 119, 123, 123, 124, 131, 132, 132, 134, 134, 137, 137, 137, 137, 145, 154, 162, 162, 169, 169, 171, 174, 183, 190, 213, 213, 214, 214, 218, 218, 227, 231, 233, 233, 253, 257, 257, 270, 275, 275, 276, 281, 289, 289, 304, 304, 311, 313, 313, 316, 326, 326, 334, 335, 343, 343, 348, 352, 352, 356, 356, 366, 372, 377, 377, 384, 390, 392, 406, 406, 421, 424, 434, 434, 441, 445, 479, 479, 489, 489, 490], "q = (1/2, 0, 1/2)": [98, 103, 104, 105, 118, 118, 118, 118, 121, 122, 122, 124, 125, 126, 127, 131, 131, 132, 133, 133, 134, 134, 135, 136, 175, 180, 182, 185, 187, 188, 190, 195, 198, 199, 204, 208, 220, 221, 221, 224, 238, 240, 242, 244, 248, 255, 255, 262, 265, 266, 271, 278, 291, 292, 303, 303, 313, 314, 317, 323, 328, 330, 333, 341, 342, 343, 358, 360, 360, 360, 362, 370, 372, 381, 388, 389, 392, 393, 409, 409, 427, 428, 431, 433, 437, 439, 476, 477, 479, 481]}, "dispersion_cm-1": {"(ζ, 0, 0)": {"ζ = 0": [0, 0, 0, 100, 100, 100, 108, 108, 111, 113, 120, 120, 122, 129, 129, 131, 133, 133, 133, 133, 134, 136, 138, 142, 147, 157, 162, 162, 172, 176, 176, 182, 205, 205, 210, 211, 211, 222, 225, 231, 231, 242, 243, 249, 249, 263, 270, 271, 271, 277, 281, 284, 296, 300, 300, 306, 315, 315, 323, 323, 324, 338, 340, 346, 348, 350, 352, 352, 356, 356, 367, 375, 377, 377, 381, 388, 388, 398, 398, 419, 428, 433, 433, 445, 450, 477, 481, 487, 487, 492], "ζ = 1/2*": [44, 46, 73, 90, 93, 95, 96, 104, 116, 117, 121, 123, 124, 127, 129, 130, 131, 131, 131, 134, 135, 139, 140, 142, 146, 161, 162, 166, 171, 171, 176, 184, 194, 206, 208, 211, 214, 221, 225, 228, 233, 239, 247, 249, 254, 255, 270, 271, 272, 278, 285, 286, 287, 304, 304, 310, 314, 315, 319, 324, 327, 334, 340, 341, 343, 346, 353, 354, 356, 356, 364, 374, 377, 378, 384, 386, 390, 401, 403, 420, 427, 433, 433, 444, 447, 478, 480, 488, 488, 490], "ζ = 1": [72, 80, 80, 80, 82, 82, 92, 112, 116, 119, 119, 123, 123, 124, 131, 132, 132, 134, 134, 137, 137, 137, 137, 145, 154, 162, 162, 169, 169, 171, 174, 183, 190, 213, 213, 214, 214, 218, 218, 227, 231, 233, 233, 253, 257, 257, 270, 275, 275, 276, 281, 289, 289, 304, 304, 311, 313, 313, 316, 326, 326, 334, 335, 343, 343, 348, 352, 352, 356, 356, 366, 372, 377, 377, 384, 390, 392, 406, 406, 421, 424, 434, 434, 441, 445, 479, 479, 489, 489, 490]}, "(ζ, ζ, 0)": {"ζ = 0": [0, 0, 0, 100, 100, 100, 108, 108, 111, 113, 120, 120, 122, 129, 129, 131, 133, 133, 133, 133, 134, 136, 138, 142, 147, 157, 162, 162, 172, 176, 176, 182, 205, 205, 210, 211, 211, 222, 225, 231, 231, 242, 243, 249, 249, 263, 270, 271, 271, 277, 281, 284, 296, 300, 300, 306, 315, 315, 323, 323, 324, 338, 340, 346, 348, 350, 352, 352, 356, 356, 367, 375, 377, 377, 381, 388, 388, 398, 398, 419, 428, 433, 433, 445, 450, 477, 481, 487, 487, 492], "ζ = 1/4*": [32, 34, 55, 89, 91, 102, 108, 108, 110, 113, 121, 123, 125, 127, 128, 129, 129, 132, 133, 133, 135, 138, 139, 141, 147, 158, 162, 166, 168, 176, 178, 179, 200, 205, 207, 211, 212, 223, 227, 228, 232, 243, 243, 247, 251, 262, 269, 270, 273, 277, 283, 285, 291, 300, 305, 308, 315, 315, 321, 324, 326, 335, 341, 343, 343, 348, 352, 353, 356, 356, 366, 376, 377, 380, 381, 388, 389, 394, 404, 419, 428, 432, 434, 445, 449, 477, 480, 487, 488, 491], "ζ = 1/2": [54, 61, 72, 72, 86, 102, 103, 110, 114, 116, 119, 122, 126, 126, 127, 128, 129, 130, 132, 133, 136, 139, 140, 144, 145, 160, 161, 163, 175, 175, 179, 180, 186, 205, 205, 211, 218, 222, 226, 229, 232, 243, 243, 246, 253, 261, 267, 270, 275, 277, 283, 288, 289, 300, 308, 310, 315, 316, 320, 326, 327, 331, 341, 341, 344, 344, 349, 352, 356, 356, 367, 375, 376, 381, 385, 388, 389, 389, 412, 419, 425, 432, 435, 443, 447, 478, 478, 487, 489, 490]}, "(0, 0, ζ)": {"ζ = 0": [0, 0, 0, 100, 100, 100, 108, 108, 111, 113, 120, 120, 122, 129, 129, 131, 133, 133, 133, 133, 134, 136, 138, 142, 147, 157, 162, 162, 172, 176, 176, 182, 205, 205, 210, 211, 211, 222, 225, 231, 231, 242, 243, 249, 249, 263, 270, 271, 271, 277, 281, 284, 296, 300, 300, 306, 315, 315, 323, 323, 324, 338, 340, 346, 348, 350, 352, 352, 356, 356, 367, 375, 377, 377, 381, 388, 388, 398, 398, 419, 428, 433, 433, 445, 450, 477, 481, 487, 487, 492], "ζ = 1/2*": [97, 97, 106, 106, 118, 119, 119, 121, 122, 123, 123, 124, 124, 125, 127, 129, 131, 132, 132, 132, 134, 134, 134, 138, 174, 180, 180, 188, 188, 188, 189, 195, 195, 196, 205, 211, 219, 219, 224, 226, 240, 241, 241, 248, 248, 251, 255, 262, 264, 264, 276, 278, 292, 292, 296, 313, 313, 315, 315, 316, 328, 332, 334, 343, 343, 343, 358, 358, 359, 362, 362, 372, 372, 380, 384, 389, 394, 395, 409, 409, 428, 428, 430, 433, 438, 439, 477, 478, 478, 480], "ζ = 1": [72, 80, 80, 80, 82, 82, 92, 112, 116, 119, 119, 123, 123, 124, 131, 132, 132, 134, 134, 137, 137, 137, 137, 145, 154, 162, 162, 169, 169, 171, 174, 183, 190, 213, 213, 214, 214, 218, 218, 227, 231, 233, 233, 253, 257, 257, 270, 275, 275, 276, 281, 289, 289, 304, 304, 311, 313, 313, 316, 326, 326, 334, 335, 343, 343, 348, 352, 352, 356, 356, 366, 372, 377, 377, 384, 390, 392, 406, 406, 421, 424, 434, 434, 441, 445, 479, 479, 489, 489, 490]}}, "density_of_states": {"bin_width_cm-1": 25, "percent_of_modes": [0, 0, 1, 3, 10, 13, 4, 6, 7, 5, 6, 4, 7, 7, 7, 5, 3, 6, 0, 5]}, "mean_frequency_cm-1": 260, "mean_frequency_by_element_cm-1": {"Ta": 131, "Fe": 263, "Si": 332}, "debye_temperature_of_the_mean_frequency_K": 499, "widest_gap_cm-1": 0, "zero_point_energy_meV_per_atom": 48.3, "vibrational_free_energy_meV_per_atom": {"50 K": 48, "100 K": 46, "200 K": 35, "298 K": 14, "600 K": -88, "1000 K": -282}, "vibrational_entropy_J_per_K_mol_atoms": {"50 K": 1.3, "100 K": 5.9, "200 K": 16.0, "298 K": 24.0, "600 K": 40.1, "1000 K": 52.5}, "isochoric_heat_capacity_J_per_K_mol_atoms": {"50 K": 3.5, "100 K": 10.3, "200 K": 18.5, "298 K": 21.5, "600 K": 24.0, "1000 K": 24.6}, "isochoric_specific_heat_at_298_K_J_per_g_K": 0.283, "mean_on_site_force_constant_N_per_m": {"Ta": 206, "Fe": 251, "Si": 197}, "rms_displacement_along_one_axis_at_298_K_Å": {"Ta": 0.055, "Fe": 0.055, "Si": 0.064}, "rms_displacement_along_one_axis_at_0_K_Å": {"Ta": 0.028, "Fe": 0.036, "Si": 0.045}, "rms_displacement_by_axis_at_298_K_Å": {"Ta": {"c": 0.054, "perpendicular to c": 0.056}, "Fe": {"c": 0.054, "perpendicular to c": 0.056}, "Si": {"c": 0.071, "perpendicular to c": 0.061}}}, "ground_state": {"method": "r²SCAN", "program": "dft", "energy_above_hull_meV_per_atom": 0, "magnetic_order": "antiferromagnetic"}, "notes_on_the_results": {"notes": ["The zone's boundary is listed only where a wave doubles the cell. The softest mode there has 80% of its kinetic energy on Ta and 11% on Si, and moves the atoms mostly along c. Ta moves furthest.", "The spectrum has no gap wider than 6 cm⁻¹.", "The forces are those of its calculated antiferromagnetic order at 0 K."]}, "run_times": {"this_property": ["r²SCAN single point, 66 runs (spin-polarised): from 4.5 min (30 atoms, 128 k-points) to 40 min (60 atoms, 64 k-points) on 16 vCPUs, summing to 24 h.", "phonopy, phonon spectrum and thermal properties from given force constants (30 atoms): 4 s on 4 vCPUs (Intel Xeon).", "phonopy, phonon density of states from given force constants (30 atoms): 3 s on 4 vCPUs (Intel Xeon).", "phonopy, phonon dispersion from given force constants (30 atoms): 2 s on 4 vCPUs (Intel Xeon).", "Together these used 391 vCPU-hours."]}}